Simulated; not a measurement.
{"step": "SiCl* → Cl* + Si*", "covered_by": "O*, 15 in the cell, or 12.1 a nm²", "face": "tetragonal WSi₂(112)", "about": "Part of a network of reactions for the thermal atomic layer deposition of WSi2 on itself. The slab was cut from the crystal at rev-vdW-DF2's lattice (a = 3.226, c = 7.858 Å), and is 8.4 Å thick, with its lowest 57% of atoms held and Si outermost. In rev-vdW-DF2 it had the lowest surface energy of 19 endings of 9 low-index faces that aren't polar, each in its smallest cell, at chemical potentials midway between those of the film's equilibria with its two neighbouring solids. In rev-vdW-DF2's tests of this slab with Cl, CO and an adatom, a finer k-mesh than the energies' moved an energy of adsorption by up to 0.005 eV (0.3%), a wider cell (where the site was the same) by 0.04 eV (2.4%), and more held layers by 0.09 eV (5.5%), where the percentages are of those energies' mean size. Its outer atoms shift off their symmetric places, in patterns that lie within 0.02 eV a cell of one another. The film is taken to be this form of the crystal, though it may grow in another, or be amorphous.", "method": "Plane-wave PAW DFT in our DFT code. rev-vdW-DF2 made the structures and vibrations, from starts that learned potentials proposed, and r²SCAN+rVV10, optB88-vdW and RPBE are single points on those structures. optB88-vdW is close kin to rev-vdW-DF2, so their agreement shows little. RPBE has no dispersion, so it binds large fragments too weakly, to the slab and to each other. A star marks what is adsorbed. Energies are electronic, with no zero-point energy unless they say so. PET-MAD ran with D3 dispersion. The slab is W24Si60, with its lowest 48 atoms held, in a cell of 1.24 nm² by 25 Å, with a dipole correction. Its k-mesh is 2×2 shifted for structures and 3×3 for energies, which are extrapolated from a Gaussian smearing of 0.2 eV. Each energy had a search for lower electronic states. rev-vdW-DF2's also tested for a magnet, and the other methods have spin only where it found one. In a bond or a structure the slab's atoms are marked (s) and the layer's (l), and z is from the slab's highest atom under the layer alone. Atoms count as bonded within 1.22 times the sum of their covalent radii plus 0.1 Å, and hollows of different stacking aren't told apart. Wavenumbers are with the slab held still, so by the reduced mass the stretch of a bond to one of its atoms is too low, by up to about half where that atom is much the lighter. The layer is held still too, so the stretch of a heavy atom's bond to one of its light atoms can be several times too low. The layer's copies are spectators, and whatever the equation names is added to them. Every structure has that same count, which stay whole on the slab but are arranged anew, and its energy is taken against the layer alone, as its own search arranged it, which needn't be the lowest way. What is added can squeeze the spectators into the rest of a small cell, which can cost more than on a wide face at this coverage. Only a metal atom that is added, bare or in a complex, may bond to spectators, and not if one of its ligands is their like. Any other bond to one counts as another species, and so as another step. Whether such a layer would form, or last at a process's temperature, isn't tested here. Each reactant and product is at its lowest found, in a cell of its own with the whole layer.", "the_layer_alone_in_rev-vdW-DF2": {"copies_by_their_bonds": {"O to 2 Si": 9, "O to 2 Si and 1 W": 6}, "copies_under_a_slab_atom": 3, "it_rebuilds_the_face": "It moves atoms of the slab by up to about 1.4 Å."}, "search": "The learned potential PET-MAD began 18 scans and 40 guesses with the bonds half made, tried tops in 112 further arrangements of the spectators, and refined the lowest. Another search began from a low pose of SiCl* that DFT had relaxed, and DFT also tried pulling that apart. DFT tried only the lowest few paths, and a lower one may exist. Moves between sites, of the spectators too, are taken to be faster than the step.", "known_errors": ["Against 15 barriers of small molecules on Ru, Rh, Ir and NiAl, derived from measurements (three are those of functionals that match molecular beams, one of them RPBE), the mean absolute error was 0.41 eV (46% of the mean size) in rev-vdW-DF2, 0.50 (55%) in r²SCAN+rVV10, 0.35 (39%) in optB88-vdW and 0.16 (18%) in RPBE. On average rev-vdW-DF2 put the 7 from the gas 0.56 eV (77%) too low, the 5 splittings on the surface 0.29 eV (31%) too low and the 3 recombinations 0.28 eV (22%) too high. In rev-vdW-DF2, 29 differences between them of over 0.2 eV (0.87 on average) were 58% off, and 86% had the right sign. So rev-vdW-DF2 missed our pass mark (0.2 eV and 25%, with differences under 50% off and 85% right in sign). RPBE met it. Trends between faces are barely tested. No measured case had a halogen, a precursor or a large ligand, or was on Mo or a silicide.", "That check is of clean faces. Among spectators only two values were checked, water's binding among O on Ru and CO's barrier to burning among O on Rh (with 0.44 of a layer, against the measured 0.5), and the mean absolute error was 0.18 eV (20% of the mean size) in rev-vdW-DF2, 0.33 (37%) in r²SCAN+rVV10, 0.18 (21%) in optB88-vdW and 0.27 (30%) in RPBE. These are too few for a pass.", "A lower arrangement may exist. A fragment that is no step's reactant has seldom had such a start.", "Of 161 random states and tops on covered faces, a search twice as long from another seed found one lower by over 0.1 eV for 29 (18%), by 1.12 eV at most, and only a higher one for 25. It found one for 1 of the 2 that had none.", "In 14 random cases with no spin in the narrower cells, VASP's r²SCAN+rVV10 gave the saddles' heights over their two ends within 0.008 eV of this program's on average (1.0% of their mean size), and 0.04 eV at worst."], "outcome": "The top is a saddle that was converged on DFT's forces, with a negative curvature along its mode. DFT relaxations from its two sides gave the structures before and after it. Those could stop at 0.05 eV/Å, so either may be a shelf and no true minimum.", "top_above_the_reactants_eV": {"covered": {"rev-vdW-DF2": 0.51, "r²SCAN+rVV10": 0.75, "optB88-vdW": 0.35, "RPBE": 0.64, "range": "0.40 eV, 71% of their mean size (0.40 eV without RPBE)"}, "clean": {"rev-vdW-DF2": 0.32, "r²SCAN+rVV10": 0.39, "optB88-vdW": 0.35, "RPBE": 0.38}}, "top_above_the_products_eV": {"covered": {"rev-vdW-DF2": 0.82, "r²SCAN+rVV10": 1.22, "optB88-vdW": 0.77, "RPBE": 0.73, "range": "0.49 eV, 55% of their mean size (0.45 eV without RPBE)"}, "clean": {"rev-vdW-DF2": 0.9, "r²SCAN+rVV10": 0.95, "optB88-vdW": 0.86, "RPBE": 0.98}}, "reaction_energy_eV": {"covered": {"rev-vdW-DF2": -0.3, "r²SCAN+rVV10": -0.47, "optB88-vdW": -0.42, "RPBE": -0.09, "range": "0.38 eV, 119% of their mean size (0.17 eV without RPBE)", "signs": "agree"}, "clean": {"rev-vdW-DF2": -0.58, "r²SCAN+rVV10": -0.56, "optB88-vdW": -0.51, "RPBE": -0.59}}, "rise_of_the_top_from_the_clean_face_eV": {"rev-vdW-DF2": 0.74, "r²SCAN+rVV10": 0.63, "optB88-vdW": 0.73, "RPBE": 0.95, "range": "0.32 eV, 42% of their mean size (0.11 eV without RPBE)", "signs": "agree"}, "rates": {"about": "By transition-state theory, at kT/h over the highest in free energy of the top and the two sides, with no tunnelling, diffusion or count of equivalent paths. Where two fragments meet, a constant is per site, and is to be multiplied by both coverages. The adsorbate's atoms vibrate harmonically on a rigid slab, with imaginary modes and those under 50 cm⁻¹ raised to that, which understates the entropy of what is loosely bound. They leave out the layer's own vibrations and the entropy of its arrangements.", "°C": [200, 300, 400], "forward": {"rev-vdW-DF2_zero_point_change_to_the_top_eV": -0.01, "rev-vdW-DF2_prefactor_over_the_top_at_300_°C_per_s": "2.5e+12", "log10_rate_constant_per_s": {"rev-vdW-DF2": [7.0, 8.0, 8.6], "r²SCAN+rVV10": [4.5, 5.9, 6.9], "optB88-vdW": [8.8, 9.4, 9.9], "RPBE": [5.7, 6.9, 7.7], "range": [4.3, 3.5, 3.0], "range_without_RPBE": [4.3, 3.5, 3.0]}}, "backward": {"rev-vdW-DF2_zero_point_change_to_the_top_eV": -0.01, "rev-vdW-DF2_prefactor_over_the_top_at_300_°C_per_s": "4.3e+12", "log10_rate_constant_per_s": {"rev-vdW-DF2": [4.1, 5.6, 6.6], "r²SCAN+rVV10": [-0.2, 2.1, 3.6], "optB88-vdW": [4.6, 6.0, 7.0], "RPBE": [5.0, 6.3, 7.3], "range": [5.2, 4.2, 3.7], "range_without_RPBE": [4.8, 3.9, 3.4]}}}, "in_rev-vdW-DF2": {"apart": {"SiCl*": "Si to 3 Si and 2 W", "Cl*": "Cl to 1 Si", "Si*": "Si to 4 Si and 1 W"}, "along_the_path": {"before": {"eV_against_the_top_on_the_structures_mesh": -0.1, "parting_Si1–Cl2_Å": 2.11, "bonded": "Si to 3 Si"}, "top": {"eV_against_the_top_on_the_structures_mesh": 0.0, "parting_Si1–Cl2_Å": 2.21, "bonded": "Si to 3 Si"}, "after": {"eV_against_the_top_on_the_structures_mesh": -1.23, "parting_Si1–Cl2_Å": 3.28, "bonded": "Si to 4 Si and 1 W; Cl to 1 Si"}}, "at_the_top": {"bonds_to_the_slab_Å": {"Si1–Si(s)": [2.37, 2.38, 2.49]}, "own_bonds_Å": {"Si1–Cl2": 2.21}, "bader_charge_e": -0.14, "bader_charges_e": {"Si1": 0.54, "Cl2": -0.68}, "work_function_eV": {"the_layer_alone": 5.66, "with_it": 5.83}, "wavenumbers_cm-1": "73 103 170 258 336 405", "to_the_nearest_spectators_Å": ["Si1–O(l) 3.11", "Si1–O(l) 3.13", "Si1–O(l) 3.30"], "structure_Å": "Si1 0.00 0.00 0.68; Cl2 -1.49 0.29 2.28; Si(s) 1.50 1.64 -0.14; Si(s) -1.55 -0.98 -1.00; Si(s) 1.51 -1.68 -0.05; O(l) -2.02 2.25 -0.06; O(l) -2.98 -0.36 -0.20; O(l) 0.61 3.09 -0.30"}}, "doubts": ["Some of these results are doubtful; see the notes after them."], "notes_on_the_results": {"doubts": ["SiCl*, with the layer, moves an atom of the slab by about 1.77 Å, so it doesn't simply lie on the face as that was cut.", "In rev-vdW-DF2 2 of 4 starts of SiCl* didn't stay as they were. The lowest of those bonded to a spectator, or changed or pushed off one, 0.59 eV above the given state.", "Cl*, with the layer, moves an atom of the slab by about 2.02 Å, so it doesn't simply lie on the face as that was cut.", "Si*, with the layer, moves an atom of the slab by about 1.56 Å, so it doesn't simply lie on the face as that was cut.", "On a rigid slab the saddle has no imaginary mode, so its lowest one is left out of the rates.", "The top, with the layer, moves an atom of the slab by about 1.56 Å, so it doesn't simply lie on the face as that was cut."]}, "run_times": ["a search for a fragment's layers with the learned potential PET-MAD (113 atoms): 4,256 s on 16 vCPUs (AMD EPYC).", "anneals by molecular dynamics, and relaxations with a learned potential, and not DFT (99 atoms): 131 s on one shared H100.", "relaxations with a learned potential, and not DFT (99 atoms): 2 s on one shared H100.", "rev-vdW-DF2 relaxation of a slab in our DFT code, 3 runs (99 atoms): 96 to 123 s each on 16 vCPUs (AMD EPYC, Intel Xeon).", "rev-vdW-DF2 single point on a slab in our DFT code, with a search for lower electronic states, 3 runs (99 to 101 atoms): 31 to 345 s each on 16 vCPUs (AMD EPYC, Intel Xeon).", "a search for a fragment's poses with the learned potential PET-MAD (86 atoms): 161 s on 16 vCPUs (AMD EPYC).", "a search for a step's saddles with the learned potential PET-MAD, 3 runs (86 to 101 atoms): 889 to 1,611 s each on 16 vCPUs (AMD EPYC, Intel Xeon).", "a search for a fragment's poses among spectators with the learned potential PET-MAD (101 atoms): 1,291 s on 16 vCPUs (Intel Xeon).", "rev-vdW-DF2 search for a saddle and its ends in our DFT code, with the learned potential PET-MAD choosing the steps, 3 runs (101 atoms): 287 to 675 s each on 16 vCPUs (AMD EPYC, Intel Xeon).", "r²SCAN+rVV10 single point on a slab in our DFT code, with a search for lower electronic states, 2 runs (99 to 101 atoms): 160 to 166 s each on 16 vCPUs (AMD EPYC, Intel Xeon).", "optB88-vdW single point on a slab in our DFT code, with a search for lower electronic states, 2 runs (99 to 101 atoms): 53 to 93 s each on 16 vCPUs (AMD EPYC, Intel Xeon).", "RPBE single point on a slab in our DFT code, with a search for lower electronic states, 2 runs (99 to 101 atoms): 57 to 61 s each on 16 vCPUs (AMD EPYC, Intel Xeon).", "rev-vdW-DF2 force constants of an adsorbate by finite differences in our DFT code (101 atoms): 276 s on 16 vCPUs (Intel Xeon)."]}